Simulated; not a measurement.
{"formula": "Ba2TeS", "space_group": "Pmmn", "property": "electric field gradients and quadrupole couplings", "method": {"name": "r²SCAN+rVV10", "program": "dft", "known_error": "In our tests on 74 crystals, 83 quadrupole couplings of various elements lay typically 10% from the measured ones, and within 25% four times in five, though small ones can be far off."}, "notes": ["The gradients are for atoms at rest. Vzz is the tensor's principal value of largest size. A coupling is the size of eQVzz/h, for the isotope's tabulated quadrupole moment Q (Stone, IAEA, INDC(NDS)-0833, 2021). A site's number counts its element's sites in the structure's order.", "Spin–orbit coupling is left out, which can move the gradients at and beside Te. In our tests it moved some heavy elements' by next to nothing, and Bi's in Bi₂Se₃ by over half.", "The remaining notes are on the crystal's structure and ground state.", "The gap in r²SCAN+rVV10 is typically 20 to 30% too narrow, by our tests.", "With spin–orbit coupling a gap in r²SCAN+rVV10 is usually too narrow, so it needn't be nearer the real one than the gap without."], "caution": "The crystal's structure or ground state is in some doubt; see the notes after the results.", "structure": {"origin_choice": 2, "cell": {"a": 4.695, "b": 6.762, "c": 9.523}, "sites": [["Ba", "2a", 0.25, 0.25, 0.1067], ["Ba", "2a", 0.25, 0.25, 0.6462], ["Te", "2b", 0.25, 0.75, 0.6264], ["S", "2b", 0.25, 0.75, 0.1186]], "relaxed_in": "r²SCAN+rVV10", "starting_structure": "a calculated one from the Open Quantum Materials Database"}, "values": {"sites": {"Ba1": {"Vzz_1e21_V_per_m2": 5.21, "asymmetry": 0.28, "isotope": "137Ba", "quadrupole_coupling_size_MHz": 29.8, "highest_NQR_line_MHz": 15.1}, "Ba2": {"Vzz_1e21_V_per_m2": -2.73, "asymmetry": 0.02, "isotope": "137Ba", "quadrupole_coupling_size_MHz": 15.6, "highest_NQR_line_MHz": 7.8}, "Te": {"Vzz_1e21_V_per_m2": 2.83, "asymmetry": 0.46}, "S": {"Vzz_1e21_V_per_m2": 1.42, "asymmetry": 0.37, "Vzz_axis": "along b (towards a neighbouring Ba)", "isotope": "33S", "quadrupole_coupling_size_MHz": 2.38, "highest_NQR_line_MHz": 1.22}}}, "ground_state": {"method": "r²SCAN+rVV10", "program": "dft", "energy_above_hull_meV_per_atom": 40, "magnetic_order": "none"}, "notes_on_the_results": {"notes": ["By Löwdin's projections, S's p orbital along the axis of Vzz holds 1.62 electrons, and the two across it 1.63 each on average. These counts move charge from anions to cations, so they compare only between sites with like neighbours, and to about 0.03 electron. In our tests an imbalance of under 0.2 electron followed the gradient poorly.", "The remaining notes are on the crystal's structure and ground state.", "Another structure of this formula, one from Alexandria in space group R-3m, lies 9 meV per atom below the crystal."]}, "run_times": {"this_property": ["r²SCAN+rVV10 single point with electric field gradients (8 atoms, 120 k-points): 18 s on 4 vCPUs (AMD EPYC).", "r²SCAN+rVV10 single point (8 atoms, 120 k-points): 17 s on 4 vCPUs (AMD EPYC).", "Together these used 2.3 vCPU-minutes."]}}